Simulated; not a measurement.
{"formula": "CuAsP", "space_group": "P2_1/c", "property": "band gap under pressure", "method": {"name": "r²SCAN, from cells of slightly less and more volume with the shape and atoms relaxed, at 0 K", "program": "dft", "known_error": "In our tests of r²SCAN on nine mostly stiff crystals without moments, the gap's dE/d ln V was on average 1.0 eV from the measured one and its dE/dP 7 meV per GPa, though a soft crystal's error per GPa can be many times that."}, "caution": "Some of these results are doubtful; see the notes after them.", "structure": {"cell": {"a": 5.929, "b": 4.973, "c": 7.771, "beta": 111.3}, "sites": [["Cu", "4e", 0.1603, 0.0477, 0.4378], ["As", "4e", 0.2349, 0.7148, 0.7024], ["P", "4e", 0.4106, 0.1173, 0.0777]], "relaxed_in": "r²SCAN", "starting_structure": "a calculated one, made by putting other elements into a structure from the Materials Project or the Crystallography Open Database and relaxing it with the learned potential PET-OMat"}, "values": {"gap_slope_with_pressure_meV_per_GPa": 5.4, "gap_slope_with_log_volume_eV": -0.47, "least_direct_gap_slope_with_log_volume_eV": -0.55, "hydrostatic_bulk_modulus_GPa": 86.4}, "ground_state": {"method": "r²SCAN", "program": "dft", "energy_above_hull_meV_per_atom": 23, "band_gap_eV": 0.79, "magnetic_order": "none"}, "notes_on_the_results": {"notes": ["With 2% less and more volume (steps of 0.02 in ln V), and the shape and atoms relaxed, the pressure changes by +1.81 and −1.64 GPa, which is a bulk modulus of 86.4 GPa. Each 1% of volume changes a by 0.29%, b by 0.32% and c by 0.34%, and the angles too.", "The r²SCAN gap changes by +9 meV when squeezed and by −9 meV when stretched, so dE/d ln V is −0.47 eV and dE/dP is 5.4 meV per GPa.", "The least direct gap changes by +11 meV when squeezed and by −11 meV when stretched, so its dE/d ln V is −0.55 eV and its dE/dP is 6.3 meV per GPa.", "A slope of under 1 eV in the volume is within the method's error, so even its sign is unsure.", "The remaining notes are on the crystal's structure and ground state.", "At its size, the gap in r²SCAN is typically 20 to 40% too narrow, by our tests, and can be under half the real one."]}, "run_times": {"this_property": ["r²SCAN relaxation in a fixed cell, 7 runs (12 atoms, 200 k-points): from 13 s (3 steps) to 21 s (5 steps) on 16 vCPUs (AMD EPYC), summing to 1.9 min.", "r²SCAN single point with band energies, 3 runs (12 atoms, 120 k-points): from 9 s to 14 s (both of those: bands at 70 k-points) on 16 vCPUs (AMD EPYC), summing to 32 s.", "Together these used 39 vCPU-minutes."]}}